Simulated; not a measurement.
{"formula": "Rb3Li2AuF9", "space_group": "P-3m1", "property": "orbital make-up of the electronic states", "method": {"name": "r²SCAN, with Löwdin's projections of the states", "program": "our DFT code", "known_error": "In our tests on 61 crystals, our DFT code and VASP agreed within 0.05 eV on a centre and 1 point on a share nine times in ten, but another choice of orbitals often changes a share by 10 to 60% of itself, and typically moves a centre by 0.1 eV, or by 0.3 for an early metal's d and 0.7 for a metal's p."}, "notes": ["Our DFT code projects the states on free atoms' orbitals, made orthogonal by Löwdin's method, and our own script averages over energy, so counts and shares are approximate.", "A shell's centre is the mean energy of the middle 80% of its filled states, over all its element's atoms, and its marks are the means around their 10% and 90% points. Its count includes its share of the bonds, so a formally empty shell has one too.", "What a shell has below the lowest energy that is counted, as in the 2s bands of N, O and F, is left out, so its count can be short.", "Energies are from the valence-band top, and states are counted down to −12 eV, or −17 for Rb 4p. A shell may have gaps between its marks, so its centre is a mean and needn't be a level. Weight in a distant band can pull a mark far out, and the centre too.", "The shares of the highest filled and the lowest empty state are means over any states that are degenerate with them. Those within 0.3 eV can differ, since a flatter band nearby can outweigh that state.", "The rest of the states lies in shells that aren't named, such as most elements' outer s, or in no orbital, as between the atoms. Most metals' empty p shells aren't projected on, so their neighbours' counts and shares take in part of that weight.", "These states are calculated without spin–orbit coupling, which would split Au 5d and Rb 4p.", "The remaining notes are on the crystal's structure and ground state.", "r²SCAN can choose the wrong magnetic order, or give one to a crystal that really has none."], "caution": "The crystal's structure or ground state is in some doubt; see the notes after the results.", "values": {"filled_shells": {"Rb 4p": {"electrons_per_atom": 6.0, "centre_eV": -8.1, "lower_mark_eV": -8.3, "upper_mark_eV": -7.6}, "Au 5d": {"electrons_per_atom": 8.3, "centre_eV": -5.2, "lower_mark_eV": -7.5, "upper_mark_eV": -1.6}, "F 2p": {"electrons_per_atom": 5.7, "centre_eV": -2.72, "lower_mark_eV": -5.7, "upper_mark_eV": -1.1}}, "shares_within_0.3_eV_of_the_valence_band_top_percent": {"F 2p": 58, "Au 5d": 39, "the rest": 3}, "shares_within_0.3_eV_of_the_conduction_band_bottom_percent": {"F 2p": 52, "Au 5d": 44, "the rest": 4}, "shares_of_the_highest_filled_state_percent": {"F 2p": 59, "Au 5d": 39, "the rest": 2}, "shares_of_the_lowest_empty_state_percent": {"F 2p": 50, "Au 5d": 45, "the rest": 5}}, "structure": {"cell": {"a": 5.91, "c": 7.518}, "sites": [["Rb", "1a", 0, 0, 0], ["Rb", "2d", "1/3", "2/3", 0.3097], ["Li", "2d", "1/3", "2/3", 0.907], ["Au", "1b", 0, 0, 0.5], ["F", "3e", 0.5, 0, 0], ["F", "6i", 0.1606, 0.8394, 0.6537]], "relaxed_in": "r²SCAN", "starting_structure": "a calculated one from the Alexandria database"}, "ground_state": {"method": "r²SCAN", "program": "our DFT code", "energy_above_hull_meV_per_atom": 30, "magnetic_order": "antiferromagnetic"}, "notes_on_the_results": {"notes": ["The highest energy at which Rb 4p holds most of the states is −7.73 eV, with no empty range between that and the next filled states.", "The remaining notes are on the crystal's structure and ground state.", "A distortion to a lower symmetry strains the crystal by up to 0.4% and shifts atoms by up to 0.09 Å, which is averaged out in the structure that is given.", "Without a U, the gap in r²SCAN of a compound with moments on an open d shell can be several times too narrow."]}, "run_times": {"this_property": ["Our DFT code, r²SCAN single point with density of states (30 atoms, 96 k-points, 490-point k-mesh for the density of states, spin-polarised): 5.4 min on 16 vCPUs (Intel Xeon)."]}}